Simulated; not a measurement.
{"material": "amorphous SiO₂/largely crystalline HfO₂ with an oxide layer of 50% Ag and 50% V", "family": "dipole layers between amorphous silica and largely crystalline hafnia", "design": {"dopant": "Ag", "codopant": "V", "share": 50}, "added_cations_1e14_per_cm2": {"Ag": 3.63, "V": 3.63}, "method": "Learned potentials made this structure. NEP89 quenched the two films, and PET-MAD relaxed them, and then, with every mass set to 25 u, melted the middle of the stack at 5000 K, held it at 3200 K for 4.5 ps, cooled it to 1400 K in 9 ps and then to 100 K, and relaxed it. r²SCAN at 500 eV (PAW, Γ point, dipole correction) then relaxed it for up to 12 steps, towards 0.12 eV/Å. Atoms tagged 0 stayed where the potentials put them, and those tagged 2 moved as one body. The undoped stacks' and crystalline oxides' values were calculated beforehand in the DFT code, with the same PAW files. A threshold shift is the vacuum step of a blank, which is the same stack with a layer of HfO₂, less this stack's.", "check_against_measurements": "This method missed its check: for six elements, differences between mean shifts were 0.32 V off, where 0.25 was allowed and predicting no change gives 0.44. That supports a large change's direction, and not its size. The other quantities are unchecked. No measured shift was compared for Ag. No measured shift was compared for V.", "limits": "There is no silicon channel, gate metal or fixed charge, and the layer was put at the interface by hand. The potentials have no explicit long-range electrostatics. PET-MAD's energies favour large dipoles more than r²SCAN's do, so it probably exaggerates differences between layers. The slab's free faces can set its gap. The melt's height is fixed by an assumed volume for each oxide, which the added thickness mostly repeats.", "note": "This is one small glass. Its step scatters from glass to glass by 0.6 to 1.2 V, depending on the layer, so only the mean of many is a prediction. A state's shares are as the DFT code divides it among the atoms, and another division would give other shares.", "zero_of_the_shifts": "The blank only adds HfO₂ to HfO₂, which should shift nothing, yet its vacuum step lies 0.26 ± 0.05 V from that of the stack with no layer, for an unknown cause. So the zero of these shifts is unsure by about that much, and those from the blank were mostly more negative than the measured ones.", "threshold_shift_of_all_cells_V": {"mean": -0.588, "standard_error": 0.077, "cells": 123, "mean_from_the_stack_with_no_layer": -0.32}, "r2SCAN": {"vacuum_step_hafnia_less_silica_eV": 0.136, "slab_gap_eV": 1.636, "highest_filled_state_shares": {"O": 0.36, "Si": 0.0, "Hf": 0.01, "V": 0.03, "Ag": 0.6}, "lowest_empty_state_shares": {"O": 0.21, "Si": 0.0, "Hf": 0.03, "V": 0.75, "Ag": 0.0}, "threshold_shift_V": -1.564, "largest_force_left_eV_per_angstrom": 0.095, "dopants": {"Ag": {"effective_coordination_number": 4.0, "oxygen_bond_angstrom": 2.378, "share_of_its_oxygens_on_Si": 0.21, "share_of_its_oxygens_on_Hf": 0.71}, "V": {"effective_coordination_number": 4.11, "oxygen_bond_angstrom": 1.765, "share_of_its_oxygens_on_Si": 0.0, "share_of_its_oxygens_on_Hf": 0.83}}, "Si_O_Si_bridges": 48, "oxygens_on_one_Si": 0, "O_O_bonds": 0}, "structure_from_the_learned_potentials": {"cell_angstrom": [10.5, 10.5, 29.0], "elements": "O Si Si Si O O O Si O O O Si Si O Si O Si Si Si O Si O O Si O O O Si Si O O O O O Si O O Si O O Si O O O O Si O O Si O O O O Si O Si O O O Si Si O O Si O O O O O O O O O O O O O O O Hf O O O Hf O O O Hf O O Hf O Hf O O O O Hf O O O Hf O O Hf O O Hf Hf Hf O O O Hf O Hf O O O O O Hf Hf Hf Hf O O O Hf Hf O O Hf O O O Hf Hf Hf O Hf O O O O V O O O Ag V O Ag O O O O V Ag O O O Ag V", "tags": "00111100000110111001000110100110001110100111110011010100111110001101111012212111111212121221211121122221122121122121221212122111122212221121222111111111111111111111", "positions_angstrom": [[3.377, 3.662, 5.749], [4.443, 4.417, 6.733], [7.15, 6.552, 8.917], [3.804, 1.146, 12.131], [7.605, 6.91, 12.119], [1.481, 6.41, 11.871], [4.053, 10.207, 8.198], [3.452, 9.07, 7.195], [10.32, 10.194, 5.563], [0.429, 7.787, 6.846], [9.6, 4.135, 7.06], [3.626, 8.869, 11.798], [4.832, 10.364, 9.617], [0.727, 4.237, 5.105], [4.797, 3.817, 12.318], [4.165, 1.028, 10.54], [0.874, 7.813, 11.207], [1.226, 7.245, 8.194], [0.24, 4.218, 8.179], [3.63, 6.626, 18.418], [5.361, 7.169, 6.677], [0.87, 9.965, 8.017], [9.397, 2.346, 5.072], [8.365, 8.072, 11.23], [0.774, 1.226, 9.887], [4.699, 8.564, 6.291], [8.253, 1.851, 10.713], [9.644, 3.925, 5.474], [10.428, 0.563, 8.693], [2.016, 8.932, 11.509], [9.068, 10.399, 9.247], [4.219, 6.012, 6.61], [7.773, 5.666, 7.705], [6.551, 6.678, 5.685], [1.372, 2.264, 10.963], [4.776, 3.589, 10.72], [9.922, 3.72, 9.488], [0.819, 9.331, 6.517], [4.652, 2.308, 12.924], [2.749, 7.837, 8.033], [1.814, 3.294, 5.952], [8.189, 7.564, 9.67], [2.253, 1.619, 12.143], [3.968, 10.152, 12.752], [6.119, 4.698, 12.638], [3.087, 6.067, 11.812], [6.019, 4.172, 6.34], [0.948, 5.666, 8.29], [7.855, 0.31, 10.229], [6.41, 0.262, 9.477], [9.992, 1.498, 7.439], [9.898, 8.091, 11.772], [1.41, 1.772, 5.541], [3.612, 4.162, 9.761], [2.364, 9.515, 6.066], [7.235, 5.285, 6.195], [3.902, 7.363, 12.352], [2.219, 3.404, 10.172], [0.68, 7.747, 9.622], [9.218, 3.174, 10.851], [7.191, 5.406, 11.63], [4.112, 3.984, 8.258], [5.928, 7.349, 8.205], [10.37, 1.303, 5.858], [6.625, 5.565, 10.109], [0.058, 2.857, 11.756], [1.483, 3.366, 7.55], [7.808, 9.608, 11.346], [4.568, 9.0, 10.475], [8.458, 4.384, 11.591], [3.411, 5.717, 10.25], [8.346, 4.826, 5.079], [6.92, 9.476, 18.231], [3.378, 5.303, 22.111], [10.376, 0.052, 22.108], [8.573, 1.496, 20.282], [6.876, 7.831, 21.92], [8.381, 4.005, 20.03], [1.47, 4.942, 16.506], [3.37, 8.12, 19.785], [5.074, 1.43, 20.239], [1.797, 1.379, 20.265], [5.096, 6.629, 20.342], [10.378, 3.829, 23.496], [5.17, 9.151, 20.028], [8.626, 2.536, 23.868], [3.397, 9.528, 18.295], [1.627, 1.166, 22.39], [3.409, 1.554, 18.216], [5.126, 7.788, 23.876], [3.378, 3.828, 23.493], [6.309, 4.257, 18.244], [5.129, 1.165, 22.39], [10.295, 4.766, 18.647], [1.62, 6.682, 20.227], [6.512, 6.588, 18.404], [3.376, 2.577, 21.907], [6.954, 8.088, 19.744], [6.826, 1.476, 18.396], [1.631, 4.976, 23.927], [3.377, 0.05, 22.105], [8.627, 6.421, 22.408], [1.626, 2.535, 23.861], [1.685, 3.907, 19.928], [1.8, 5.419, 18.51], [8.627, 10.232, 23.924], [10.378, 5.305, 22.115], [6.766, 2.833, 19.838], [10.376, 9.085, 23.503], [1.684, 0.247, 18.542], [8.506, 0.61, 16.493], [5.127, 2.534, 23.862], [10.37, 2.581, 21.909], [8.249, 5.273, 18.357], [5.128, 4.975, 23.926], [10.438, 7.958, 19.551], [10.368, 7.832, 21.921], [8.624, 7.789, 23.882], [1.647, 0.425, 16.438], [6.876, 2.579, 21.908], [8.481, 3.528, 17.286], [8.626, 1.168, 22.393], [8.606, 0.295, 18.624], [5.129, 6.417, 22.404], [6.878, 3.828, 23.496], [8.779, 9.203, 19.896], [10.411, 1.632, 18.432], [8.86, 6.449, 16.776], [5.151, 0.121, 18.534], [3.377, 9.084, 23.5], [6.879, 5.304, 22.112], [1.628, 10.231, 23.921], [10.251, 3.07, 19.81], [5.126, 10.23, 23.922], [1.624, 7.789, 23.874], [8.629, 4.977, 23.928], [8.847, 2.96, 15.536], [3.373, 2.792, 19.821], [6.877, 9.083, 23.502], [9.7, 4.674, 15.038], [1.627, 6.418, 22.404], [6.878, 0.05, 22.108], [3.375, 7.828, 21.919], [8.667, 6.707, 19.991], [7.119, 2.12, 14.799], [5.04, 5.421, 18.971], [7.091, 9.771, 14.567], [5.056, 4.108, 20.276], [10.375, 1.775, 15.214], [8.163, 8.137, 15.59], [6.932, 0.549, 15.574], [0.637, 7.034, 17.836], [4.996, 2.788, 16.8], [3.483, 4.754, 12.711], [5.417, 0.469, 16.389], [3.668, 4.27, 18.27], [1.512, 9.188, 19.888], [10.47, 0.136, 16.061], [1.818, 2.768, 16.304], [10.314, 9.713, 17.836], [0.478, 7.003, 14.973], [10.302, 9.548, 14.919], [0.686, 4.56, 13.442], [0.036, 6.028, 16.148]]}, "structure_after_r2SCAN": {"cell_angstrom": [10.5, 10.5, 29.0], "elements": "O Si Si Si O O O Si O O O Si Si O Si O Si Si Si O Si O O Si O O O Si Si O O O O O Si O O Si O O Si O O O O Si O O Si O O O O Si O Si O O O Si Si O O Si O O O O O O O O O O O O O O O Hf O O O Hf O O O Hf O O Hf O Hf O O O O Hf O O O Hf O O Hf O O Hf Hf Hf O O O Hf O Hf O O O O O Hf Hf Hf Hf O O O Hf Hf O O Hf O O O Hf Hf Hf O Hf O O O O V O O O Ag V O Ag O O O O V Ag O O O Ag V", "tags": "00111100000110111001000110100110001110100111110011010100111110001101111012212111111212121221211121122221122121122121221212122111122212221121222111111111111111111111", "positions_angstrom": [[3.377, 3.662, 5.749], [4.443, 4.417, 6.733], [7.15, 6.555, 8.919], [3.814, 1.151, 12.129], [7.614, 6.92, 12.104], [1.48, 6.428, 11.796], [4.053, 10.207, 8.198], [3.452, 9.07, 7.195], [10.32, 10.194, 5.563], [0.429, 7.787, 6.846], [9.6, 4.135, 7.06], [3.621, 8.874, 11.802], [4.834, 10.362, 9.619], [0.727, 4.237, 5.105], [4.815, 3.823, 12.296], [4.174, 1.033, 10.539], [0.878, 7.833, 11.194], [1.226, 7.245, 8.194], [0.24, 4.218, 8.179], [4.036, 6.544, 18.055], [5.361, 7.169, 6.677], [0.87, 9.965, 8.017], [9.397, 2.346, 5.072], [8.365, 8.09, 11.222], [0.811, 1.228, 9.855], [4.699, 8.564, 6.291], [8.229, 1.863, 10.678], [9.644, 3.925, 5.474], [10.428, 0.563, 8.693], [2.023, 8.959, 11.477], [9.068, 10.408, 9.24], [4.219, 6.012, 6.61], [7.773, 5.666, 7.705], [6.551, 6.678, 5.685], [1.358, 2.273, 10.952], [4.786, 3.577, 10.704], [9.923, 3.716, 9.48], [0.819, 9.331, 6.517], [4.66, 2.324, 12.922], [2.749, 7.837, 8.033], [1.814, 3.294, 5.952], [8.187, 7.57, 9.659], [2.266, 1.65, 12.132], [3.972, 10.162, 12.75], [6.12, 4.716, 12.623], [3.064, 6.087, 11.796], [6.019, 4.172, 6.34], [0.948, 5.666, 8.29], [7.844, 0.321, 10.212], [6.404, 0.262, 9.447], [9.992, 1.498, 7.439], [9.898, 8.133, 11.738], [1.41, 1.772, 5.541], [3.612, 4.166, 9.764], [2.364, 9.515, 6.066], [7.235, 5.285, 6.195], [3.896, 7.368, 12.347], [2.211, 3.419, 10.17], [0.67, 7.769, 9.602], [9.21, 3.172, 10.845], [7.201, 5.418, 11.62], [4.112, 3.984, 8.258], [5.928, 7.349, 8.205], [10.37, 1.303, 5.858], [6.62, 5.572, 10.104], [0.029, 2.807, 11.74], [1.483, 3.366, 7.55], [7.785, 9.615, 11.315], [4.574, 9.007, 10.481], [8.45, 4.387, 11.563], [3.438, 5.718, 10.244], [8.346, 4.826, 5.079], [7.344, 9.383, 17.82], [3.791, 5.219, 21.733], [10.79, -0.032, 21.73], [9.02, 1.399, 19.893], [7.29, 7.746, 21.543], [8.808, 3.895, 19.6], [1.912, 4.917, 16.107], [3.786, 8.038, 19.413], [5.473, 1.347, 19.842], [2.181, 1.311, 19.87], [5.507, 6.563, 19.96], [10.791, 3.745, 23.118], [5.608, 9.074, 19.632], [9.039, 2.451, 23.49], [3.831, 9.446, 17.928], [2.041, 1.082, 22.012], [3.806, 1.477, 17.827], [5.54, 7.704, 23.498], [3.791, 3.744, 23.115], [6.708, 4.162, 17.908], [5.542, 1.081, 22.012], [10.701, 4.598, 18.189], [2.032, 6.592, 19.859], [6.927, 6.496, 18.035], [3.789, 2.492, 21.529], [7.383, 8.004, 19.359], [7.261, 1.392, 18.041], [2.044, 4.891, 23.549], [3.79, -0.034, 21.727], [9.041, 6.337, 22.03], [2.04, 2.451, 23.483], [2.094, 3.838, 19.548], [2.181, 5.343, 18.124], [9.041, 10.148, 23.546], [10.791, 5.221, 21.737], [7.18, 2.748, 19.476], [10.79, 9.001, 23.125], [2.103, 0.134, 18.166], [8.935, 0.639, 16.064], [5.541, 2.45, 23.484], [10.783, 2.496, 21.531], [8.659, 5.166, 17.946], [5.541, 4.89, 23.548], [10.844, 7.853, 19.22], [10.782, 7.748, 21.544], [9.038, 7.705, 23.505], [2.123, 0.238, 16.059], [7.289, 2.494, 21.53], [8.758, 3.528, 16.731], [9.04, 1.084, 22.015], [9.025, 0.214, 18.222], [5.543, 6.333, 22.026], [7.292, 3.743, 23.118], [9.194, 9.124, 19.497], [10.836, 1.559, 17.998], [9.278, 6.374, 16.378], [5.587, 0.035, 18.146], [3.791, 8.999, 23.122], [7.293, 5.219, 21.735], [2.042, 10.146, 23.543], [10.688, 2.953, 19.421], [5.54, 10.146, 23.544], [2.038, 7.705, 23.497], [9.042, 4.892, 23.55], [9.301, 2.902, 15.06], [3.774, 2.714, 19.452], [7.291, 8.999, 23.124], [10.158, 4.64, 14.587], [2.041, 6.334, 22.026], [7.292, -0.034, 21.73], [3.788, 7.744, 21.541], [9.091, 6.612, 19.611], [7.663, 1.972, 14.183], [5.445, 5.345, 18.619], [7.508, 9.617, 14.228], [5.452, 4.039, 19.924], [10.964, 1.858, 14.974], [8.43, 8.015, 15.304], [7.403, 0.498, 15.111], [1.011, 6.946, 17.503], [5.516, 2.777, 16.394], [3.49, 4.755, 12.68], [5.912, 0.516, 15.975], [4.087, 4.182, 17.898], [1.923, 9.099, 19.502], [10.945, 0.125, 15.702], [2.532, 2.675, 16.199], [10.715, 9.658, 17.408], [0.913, 7.024, 14.647], [10.7, 9.635, 14.488], [1.622, 3.79, 13.818], [0.436, 5.965, 15.716]]}, "run_times": ["melt and quench of 2 cells with the learned potential PET-MAD, 64 runs (164 atoms): 2,254 to 5,257 s each on 4 vCPUs (AMD EPYC, Intel Xeon).", "r²SCAN relaxation, 126 runs (164 atoms): 85 to 1,202 s each on 16 vCPUs (AMD EPYC, Intel Xeon).", "HSE06 single point, 4 runs (164 atoms): 884 to 1,703 s each on 16 vCPUs (Intel Xeon)."]}